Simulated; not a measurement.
{"title": "On GaF₃(01-12) at its fivefold site, one Ga atom takes 3 OiPr in exchange for the surface's halide", "sort": "ligand exchange", "process": "A model of a step in thermal atomic layer etching. Materials and reagents are varied systematically, so this pair needn't be a known or workable etch.", "surface": "GaF₃(01-12) at its fivefold site. The reacting atom is one of the top Ga atoms, chosen for its low coordination. It starts with 5 F as neighbours, of which no F is terminal.", "notation": "Each energy is that of its equation's right side less the left, so it's negative where energy is released. What isn't in square brackets is a gas. OiPr is isopropoxide.", "series": [{"series": "On fluorides and fluorinated surfaces, a metal atom takes 3 OiPr in exchange for the surface's halide", "what_changes": "the surface", "here": "GaF₃(01-12) at its fivefold site"}, {"series": "On GaF₃(01-12) at its fivefold site, one Ga atom takes 3 of an anionic ligand in exchange for the surface's halide", "what_changes": "the ligand", "here": "OiPr"}, {"series": "On GaF₃(01-12) at its fivefold site, one Ga atom takes one OiPr after another", "what_changes": "their number", "here": 3}, {"series": "On fluorides and fluorinated surfaces, a metal atom takes as many OiPr as its valence", "what_changes": "the surface", "here": "GaF₃(01-12) at its fivefold site"}], "method": {"slab": "The slab was cut from the crystal, at r²SCAN+rVV10's lattice, as a stoichiometric and nonpolar one whose ending the learned potential PET-MAD chose. Both its sides were relaxed in r²SCAN+rVV10 before its lowest atoms were held. For this record DFT relaxed all but the 56 held atoms of the slab's 192 (Ga₄₈F₁₄₄), in a periodic cell of 14.21 by 14.21 Å at 86° (2.01 nm²) that is 30 Å high.", "dft": "Plane-wave PAW DFT in our DFT code, with a cutoff of 570 eV (around which the plane waves fade out), the Γ point alone, Gaussian smearing of 0.02 eV and a dipole correction. Each gas is one molecule in a box, at the same cutoff. Structures were converged on r²SCAN+rVV10's own forces, to 0.03 eV/Å unless a doubt says otherwise, by our optimiser, in which a learned potential only chooses the next point. Each energy is then a single point with a search for lower electronic states, magnetic ones included. The values in HSE06-D3(BJ), rev-vdW-DF2, RPBE and ωB97M-V are such single points on r²SCAN+rVV10's structures, and not those methods' own minima or saddles. RPBE has no dispersion term, so can put a state that dispersion binds, as it does a large adsorbed molecule, far too high.", "search": "Each changed surface was searched with the potential PET-MAD-S 1.6, learned from r²SCAN without spin, with D3(BJ) added, in 480 to 624 relaxations from random starts, short hot dynamics, ligands placed anew and hops of anions. Only forms in which every ligand is whole and bonded to the reacting atom, and no other metal atom has moved by over 1.6 Å, were counted. Those counts include a deeper search, from new starts and with more moves of anions, for the surface with 2 OiPr on its Ga atom and 2 F fewer, the surface with 3 OiPr on its Ga atom and 3 F fewer and the surface without its Ga atom and 3 F. The vacancy was also searched without the limit on moves. More starts were then made from these states' forms and their relatives' (with other ligands, or more or fewer, on this slab or a like one), and most were first relaxed and ranked with a second learned potential. Such a start led DFT to the given form of [the surface with 2 OiPr on its Ga atom and 2 F fewer] and [the surface without its Ga atom and 3 F, with its other metal atoms free to change sites]. This record's counts and times leave out that ranking, and the starts that weren't kept. Molecules' shapes and spins were searched with the learned potential OrbMol-v2. DFT relaxed the lowest one or few of each, and its own lowest is given. A lower form may exist.", "crystal": "The bulk crystal is GaF₃ in the space group R-3c, relaxed in r²SCAN+rVV10, with a 5×5×5 mesh of k-points."}, "known_errors": ["This sort missed our check against the temperatures at which chlorosilanes and TiCl₄ begin to etch fluoride powders, which tests only an order. Over 17 cases, the energy of an atom's whole removal from one flat face in r²SCAN+rVV10 put 28 of 38 like pairs (74%) in the measured order, where the mark was 75% and chance gives 50%. Those cases rest on seven slabs, and no other ligand or sort of surface was tested.", "A search with twice the effort and another seed led DFT to a form of one of the changed surfaces over 0.1 eV lower in 11 of 46 repeated cases (by up to 1.33 eV). Those repeats were made without any deeper search. On halides, slabs with 1.5 to 2.1 times the atoms changed 12 cases' energies by 0.076 eV on average (2.1% of their mean size), and by at most 0.22. VASP, on the same structures and where it found the same total moments, changed 26 cases' energies by 0.035 eV on average (1.3% of their mean size), and by at most 0.18. A finer k-mesh changed 24 cases' energies by 0.007 eV on average (0.2% of their mean size), and by at most 0.08.", "With two or more ligands on the atom, one search alone can miss a far lower form. ", "Molecules and crystals passed our check of the changes between like cases, against measured or tabulated enthalpies, which include the vibrations that these energies lack. r²SCAN+rVV10's mean errors, with their shares of the enthalpies' mean size, were 0.17 eV (5%) for 19 sublimations of halides, 0.10 eV (9%) for 13 gaseous dimers and adducts, 0.31 eV (33%) for 9 gas reactions that each exchange two to four F for Cl (half of it from InF₃ alone) and 0.33 eV (35%) for 4 reactions that form gaseous acetylacetonates. In the first two groups its values mostly lie above the enthalpies. On r²SCAN+rVV10's structures the four shares were 4, 8, 50 and 52% in HSE06-D3(BJ); 11, 10, 39 and 46% in rev-vdW-DF2; 43, 42, 41 and 53% in RPBE; 4, 5, 35 and 24% in ωB97M-V.", "Energies are electronic ones, extrapolated to no smearing, with no zero-point, thermal or entropy terms and no spin–orbit coupling. They hold for this slab and coverage, and the slab's size wasn't varied for this case.", "These are differences between minima. No barrier was calculated, nor any decomposition of the ligands, and each gas is the one written molecule, though some would condense or form larger ones."], "doubts": ["Some of these results are doubtful; see the notes after them."], "values": [{"quantity": "energy to take up the last ligand from its acid", "definition": "[the surface with 2 OiPr on its Ga atom and 2 F fewer] + iPrOH → [the surface with 3 OiPr on its Ga atom and 3 F fewer] + HF", "eV": {"r²SCAN+rVV10": 0.5, "HSE06-D3(BJ)": 0.39, "rev-vdW-DF2": 0.35, "RPBE": 0.82, "ωB97M-V": 0.43}, "agreement": "The 4 methods with dispersion agree on the sign, and span 0.15 eV, or 30% of r²SCAN+rVV10's value. RPBE, without dispersion, has the same sign as r²SCAN+rVV10."}, {"quantity": "energy for the atom to leave with its ligands", "definition": "[the surface with 3 OiPr on its Ga atom and 3 F fewer] → [the surface without its Ga atom and 3 F] + Ga(OiPr)₃", "eV": {"r²SCAN+rVV10": 4.92, "HSE06-D3(BJ)": 4.36, "rev-vdW-DF2": 3.98, "RPBE": 0.94, "ωB97M-V": 4.89}, "agreement": "The 4 methods with dispersion agree on the sign, and span 0.94 eV, or 19% of r²SCAN+rVV10's value. RPBE, without dispersion, has the same sign as r²SCAN+rVV10."}, {"quantity": "energy for the atom to leave as its plain halide", "definition": "[the starting surface] → [the surface without its Ga atom and 3 F] + GaF₃", "eV": {"r²SCAN+rVV10": 4.76, "HSE06-D3(BJ)": 4.23, "rev-vdW-DF2": 3.73, "RPBE": 2.28, "ωB97M-V": 4.55}, "agreement": "The 4 methods with dispersion agree on the sign, and span 1.03 eV, or 22% of r²SCAN+rVV10's value. RPBE, without dispersion, has the same sign as r²SCAN+rVV10."}, {"quantity": "energy of the whole removal from this site", "definition": "[the starting surface] + 3 iPrOH → [the surface without its Ga atom and 3 F] + Ga(OiPr)₃ + 3 HF", "eV": {"r²SCAN+rVV10": 5.42, "HSE06-D3(BJ)": 4.87, "rev-vdW-DF2": 4.33, "RPBE": 3.28, "ωB97M-V": 5.2}, "agreement": "The 4 methods with dispersion agree on the sign, and span 1.09 eV, or 20% of r²SCAN+rVV10's value. RPBE, without dispersion, has the same sign as r²SCAN+rVV10."}, {"quantity": "energy of the vacancy's healing", "definition": "[the surface without its Ga atom and 3 F] → [the surface without its Ga atom and 3 F, with its other metal atoms free to change sites]", "eV": {"r²SCAN+rVV10": -1.06, "HSE06-D3(BJ)": -1.05, "rev-vdW-DF2": -1.06, "RPBE": -1.36, "ωB97M-V": -1.1}, "agreement": "The 4 methods with dispersion agree on the sign, and span 0.05 eV, or 5% of r²SCAN+rVV10's value. RPBE, without dispersion, has the same sign as r²SCAN+rVV10."}, {"quantity": "energy of the whole removal from the bulk crystal", "definition": "[one Ga atom's share of the bulk crystal] + 3 iPrOH → Ga(OiPr)₃ + 3 HF", "eV": {"r²SCAN+rVV10": 3.59, "HSE06-D3(BJ)": 3.17, "rev-vdW-DF2": 2.81, "RPBE": 2.14, "ωB97M-V": 3.4}, "agreement": "The 4 methods with dispersion agree on the sign, and span 0.78 eV, or 22% of r²SCAN+rVV10's value. RPBE, without dispersion, has the same sign as r²SCAN+rVV10."}], "notes": ["In the search for the surface with 2 OiPr on its Ga atom and 2 F fewer, the learned potential met a form 0.92 eV below the given one, in which a ligand broke up or bonded to another atom than a metal's, and which DFT didn't calculate. That form was passed over, so the state may be metastable.", "In the search for the surface with 3 OiPr on its Ga atom and 3 F fewer, the learned potential met a form 1.50 eV below its own lowest, in which a ligand broke up or bonded to another atom than a metal's, and which DFT didn't calculate. That form was passed over, so the state may be metastable.", "With 3 OiPr, the Ga atom has moved 3.9 Å from its site, and is already partly removed.", "The energies of leaving and removal are to the vacancy at the atom's own site. Adding the energy of healing gives them once its neighbours have moved."], "states": {"about": "All of these are r²SCAN+rVV10's, unless a key names another method. An atom's number is its place in the cell, and a bonded neighbour is any atom within about 1.3 times the sum of the covalent radii. A slab's gap and edges are those of the whole thin slab at its k-points, surface states and underside included, so they aren't the material's own. Where a molecule has no bound empty level, its LUMO is a state of its box. The dipole is the whole cell's, and is positive where its positive end is on top. Numbers differ from state to state. Positions are those of the reacting atom, its ligands and their bonded neighbours, or of the atoms around a vacancy, with the vacuum along +z.", "each": [{"state": "the starting surface", "formula": "Ga₄₈F₁₄₄", "bonded_neighbours_Å": {"Ga44": "F173 1.83, F96 1.84, F172 1.84, F171 1.85, F175 1.85"}, "bonds_that_tie_it_to_the_surface_Å": {"Ga44": [1.83, 1.84, 1.84, 1.85, 1.85]}, "bader_charges_e": {"Ga44": 2.23}, "gap_eV": {"r²SCAN+rVV10": 4.49, "HSE06-D3(BJ)": 6.03}, "band_edges_from_the_vacuum_eV": {"r²SCAN+rVV10": {"highest_filled": -10.25, "lowest_empty": -5.76}, "HSE06-D3(BJ)": {"highest_filled": -11.43, "lowest_empty": -5.4}}, "dipole_e_Å": 0.0, "positions_Å": "Ga44 1.17 7.77 14.68; F96 -0.48 7.32 15.37; F171 2.97 8.10 14.45; F172 1.01 9.45 15.44; F173 0.60 8.18 12.99; F175 1.55 5.98 14.48"}, {"state": "the surface with 2 OiPr on its Ga atom and 2 F fewer", "formula": "Ga₄₈C₆H₁₄O₂F₁₄₂", "other_starts_relaxed_by_dft_lie_higher_by_eV": [0.08, 0.13, 0.17, 0.63], "bonded_neighbours_Å": {"Ga44": "F96 1.89, F171 1.89, F174 1.94, F172 1.96, O202 1.96, O191 2.09"}, "bonds_that_tie_it_to_the_surface_Å": {"Ga44": [1.89, 1.89, 1.94, 1.96]}, "ligands'_bonds_to_metal_atoms_Å": ["OiPr: O191–Ga44 2.09, O191–Ga45 1.92", "OiPr: O202–Ga44 1.96, O202–Ga48 1.96"], "rise_from_its_starting_place_Å": 0.23, "bader_charges_e": {"Ga44": 2.16, "O191": -1.19, "O202": -1.18, "sum over the ligands": -1.13}, "gap_eV": {"r²SCAN+rVV10": 3.43, "HSE06-D3(BJ)": 4.68}, "dipole_e_Å": 1.28}, {"state": "the surface with 3 OiPr on its Ga atom and 3 F fewer", "formula": "Ga₄₈C₉H₂₁O₃F₁₄₁", "other_starts_relaxed_by_dft_lie_higher_by_eV": [0.48, 0.65, 0.94, 0.98, 1.01, 1.08], "bonded_neighbours_Å": {"Ga44": "F96 1.76, O190 1.85, O201 1.87, O212 1.90"}, "bonds_that_tie_it_to_the_surface_Å": {"Ga44": "none"}, "ligands'_bonds_to_metal_atoms_Å": ["OiPr: O190–Ga16 1.92, O190–Ga44 1.85", "OiPr: O201–Ga44 1.87, O201–Ga45 1.92", "OiPr: O212–Ga15 1.91, O212–Ga44 1.90"], "rise_from_its_starting_place_Å": 2.41, "bader_charges_e": {"Ga44": 2.02, "O190": -1.19, "O201": -1.2, "O212": -1.18, "sum over the ligands": -1.64}, "gap_eV": {"r²SCAN+rVV10": 3.81, "HSE06-D3(BJ)": 5.03}, "band_edges_from_the_vacuum_eV": {"r²SCAN+rVV10": {"highest_filled": -8.02, "lowest_empty": -4.21}, "HSE06-D3(BJ)": {"highest_filled": -8.87, "lowest_empty": -3.84}}, "dipole_e_Å": 1.87, "positions_Å": "Ga15 -2.62 7.76 14.96; Ga16 -2.61 4.15 14.90; Ga44 -1.04 5.66 17.09; Ga45 1.10 4.40 15.03; F96 -1.07 6.20 18.77; O190 -2.19 4.26 16.77; C191 -3.15 3.88 17.87; C192 -2.34 3.22 18.96; C193 -3.95 5.08 18.30; H194 -3.79 3.13 17.40; H195 -3.02 2.87 19.74; H196 -1.65 3.93 19.43; H197 -1.80 2.36 18.57; H198 -3.33 5.81 18.82; H199 -4.73 4.75 18.98; H200 -4.44 5.55 17.45; O201 0.66 4.93 16.83; C202 1.40 4.63 18.09; C203 1.63 3.14 18.23; C204 2.66 5.46 18.14; H205 0.73 4.97 18.87; H206 2.33 2.75 17.50; H207 2.04 2.96 19.23; H208 0.68 2.60 18.16; H209 2.46 6.51 17.95; H210 3.10 5.37 19.14; H211 3.40 5.12 17.42; O212 -1.24 7.33 16.20; C213 -0.24 8.26 16.82; C214 0.79 8.69 15.80; C215 -0.95 9.34 17.61; H216 0.28 7.63 17.55; H217 0.35 9.33 15.03; H218 1.60 9.18 16.34; H219 1.19 7.82 15.28; H220 -1.52 10.02 16.98; H221 -1.63 8.88 18.34; H222 -0.21 9.94 18.14"}, {"state": "iPrOH", "formula": "C₃H₈O", "bonded_neighbours_Å": {"H1": "O2 0.96"}, "bader_charges_e": {"H1": 0.55, "O2": -1.11}}, {"state": "HF", "formula": "HF", "bonded_neighbours_Å": {"H1": "F2 0.92"}, "bader_charges_e": {"H1": 0.72, "F2": -0.72}}, {"state": "the surface without its Ga atom and 3 F", "formula": "Ga₄₇F₁₄₁", "other_starts_relaxed_by_dft_lie_higher_by_eV": [0.08, 0.1, 0.12, 0.19], "bonded_neighbours_Å": {"F170": "Ga40 1.77", "F172": "Ga44 1.72", "F95": "Ga15 1.73", "Ga47": "F180 1.72, F158 1.84, F173 1.89, F166 1.92, F76 1.93", "Ga44": "F172 1.72, F168 1.85, F169 1.89, F98 1.91, F171 1.92", "Ga45": "F179 1.72, F140 1.83, F127 1.86, F148 1.94, F167 1.97", "Ga31": "F174 1.86, F138 1.87, F141 1.90, F139 1.91, F137 1.92, F140 1.94"}, "gap_eV": {"r²SCAN+rVV10": 4.33, "HSE06-D3(BJ)": 5.87}, "dipole_e_Å": 0.64, "positions_Å": "Ga31 8.52 7.81 14.83; Ga44 1.09 4.17 14.93; Ga45 5.00 7.67 15.12; Ga47 1.45 11.27 14.92; F95 12.64 7.85 16.36; F170 0.66 8.26 12.97; F172 1.39 5.84 15.25"}, {"state": "Ga(OiPr)₃", "formula": "GaC₉H₂₁O₃", "other_starts_relaxed_by_dft_lie_higher_by_eV": [0.06], "bonded_neighbours_Å": {"Ga1": "O13 1.77, O2 1.77, O24 1.77"}, "bader_charges_e": {"Ga1": 1.84, "O2": -1.18, "O13": -1.18, "O24": -1.17}, "homo_lumo_gap_eV": {"r²SCAN+rVV10": 5.29, "HSE06-D3(BJ)": 6.32}, "positions_Å": "Ga1 9.15 9.95 10.09; O2 8.89 10.71 8.51; C3 7.92 11.76 8.36; C4 7.77 12.01 6.88; C5 8.37 13.00 9.11; H6 6.96 11.42 8.77; H7 7.47 11.09 6.36; H8 8.72 12.34 6.46; H9 7.02 12.77 6.69; H10 9.34 13.33 8.74; H11 8.46 12.79 10.18; H12 7.65 13.81 8.99; O13 10.34 8.65 10.26; C14 11.15 8.27 9.14; C15 11.86 6.99 9.53; C16 12.13 9.39 8.80; H17 10.51 8.08 8.27; H18 12.51 7.17 10.39; H19 11.14 6.22 9.80; H20 12.48 6.63 8.71; H21 11.59 10.29 8.51; H22 12.77 9.10 7.96; H23 12.76 9.61 9.66; O24 8.13 10.41 11.46; C25 8.35 9.80 12.74; C26 7.18 10.20 13.62; C27 9.68 10.23 13.32; H28 8.35 8.70 12.63; H29 7.17 11.28 13.75; H30 6.24 9.90 13.17; H31 7.26 9.73 14.61; H32 9.71 11.32 13.42; H33 9.84 9.79 14.31; H34 10.50 9.91 12.68"}, {"state": "GaF₃", "formula": "GaF₃", "bonded_neighbours_Å": {"Ga1": "F4 1.72, F2 1.72, F3 1.72"}, "bader_charges_e": {"Ga1": 2.07, "F4": -0.69}}, {"state": "the surface without its Ga atom and 3 F, with its other metal atoms free to change sites", "formula": "Ga₄₇F₁₄₁", "other_starts_relaxed_by_dft_lie_higher_by_eV": [0.74, 0.94, 0.95, 1.15, 1.26], "bonded_neighbours_Å": {"F172": "Ga45 1.95, Ga44 1.96", "Ga45": "F95 1.85, F170 1.86, F169 1.90, F172 1.95, F97 1.98, F96 1.99", "F169": "Ga45 1.90, Ga47 1.97", "F170": "Ga45 1.86, Ga40 1.89", "F95": "Ga45 1.85, Ga15 1.92", "Ga15": "F174 1.71, F179 1.89, F99 1.90, F177 1.91, F95 1.92", "Ga31": "F139 1.72, F138 1.84, F137 1.90, F166 1.91, F127 2.01", "Ga16": "F102 1.85, F101 1.87, F100 1.89, F177 1.90, F99 1.91, F98 1.93"}, "gap_eV": {"r²SCAN+rVV10": 4.44, "HSE06-D3(BJ)": 5.98}, "dipole_e_Å": 0.3}]}, "notes_on_the_results": {"doubts": ["In the surface with 3 OiPr on its Ga atom and 3 F fewer no anion ties that atom to the surface, and GaC₉H₂₁O₃F is held as an anion, with a Bader charge of -0.4. So that state is an ion pair, and not an adsorbed neutral molecule."]}, "run_times": ["r²SCAN+rVV10 relaxation in our DFT code, with the learned potential PET-MAD choosing the steps, 24 runs (188 to 222 atoms): 59 to 1,077 s each on 16 vCPUs (AMD EPYC, AMD EPYC 9755, Intel Xeon, Intel Xeon Platinum 8488C).", "r²SCAN+rVV10 single point in our DFT code, with a search for lower electronic states, 24 runs (188 to 222 atoms): 98 to 457 s each on 16 vCPUs (AMD EPYC, AMD EPYC 9755, Intel Xeon, Intel Xeon 6975P-C).", "search for low forms with the learned potential PET-MAD and D3(BJ), 9 runs (188 to 222 atoms): 2,524 to 5,540 s each on 16 vCPUs (AMD EPYC, Intel Xeon).", "search for low forms with the learned potential PET-MAD and D3(BJ) (192 atoms): 2,441 s on 32 vCPUs (Intel Xeon).", "rev-vdW-DF2 single point in our DFT code, with a search for lower electronic states, 5 runs (188 to 222 atoms): 71 to 297 s each on 16 vCPUs (AMD EPYC, AMD EPYC 9755).", "RPBE single point in our DFT code, with a search for lower electronic states, 5 runs (188 to 222 atoms): 50 to 213 s each on 16 vCPUs (AMD EPYC, AMD EPYC 9755).", "HSE06-D3(BJ) single point in our DFT code, with a search for lower electronic states, 2 runs (188 to 192 atoms): 20 to 21 s each on one H200.", "ωB97M-V single point in our DFT code, with a search for lower electronic states (192 atoms): 58 s on one H200.", "HSE06-D3(BJ) single point in our DFT code, with a search for lower electronic states, 3 runs (188 to 222 atoms): 21 to 29 s each on one H100.", "ωB97M-V single point in our DFT code, with a search for lower electronic states, 4 runs (188 to 222 atoms): 59 to 77 s each on one H100.", "search for a molecule's low forms with the learned potential OrbMol-v2, 4 runs (2 to 34 atoms): 16 to 251 s each on 8 vCPUs (AMD EPYC).", "r²SCAN+rVV10 relaxation of a molecule in our DFT code, with the learned potential OrbMol-v2 choosing the steps, 5 runs (2 to 34 atoms): 12 to 160 s each on 16 vCPUs (AMD EPYC, Intel Xeon).", "r²SCAN+rVV10 single point of a molecule in our DFT code, with a search for lower electronic states, 3 runs (2 to 12 atoms): 29 to 40 s each on 8 vCPUs (AMD EPYC).", "rev-vdW-DF2 single point of a molecule in our DFT code, with a search for lower electronic states, 3 runs (2 to 12 atoms): 18 to 24 s each on 8 vCPUs (AMD EPYC).", "RPBE single point of a molecule in our DFT code, with a search for lower electronic states, 3 runs (2 to 12 atoms): 9 to 14 s each on 8 vCPUs (AMD EPYC).", "HSE06-D3(BJ) single point of a molecule in our DFT code, with a search for lower electronic states, 3 runs (2 to 12 atoms): 19 to 32 s each on 8 vCPUs (AMD EPYC).", "a run of our DFT code that needed more memory (12 atoms): 41 s on 8 vCPUs (AMD EPYC).", "ωB97M-V single point of a molecule in our DFT code, with a search for lower electronic states (12 atoms): 16 s on one H200.", "ωB97M-V single point of a molecule in our DFT code, with a search for lower electronic states, 2 runs (2 to 4 atoms): 61 to 66 s each on 8 vCPUs (AMD EPYC).", "r²SCAN+rVV10 single point of a molecule in our DFT code, with a search for lower electronic states, 2 runs (34 atoms): 155 to 160 s each on 16 vCPUs (Intel Xeon).", "rev-vdW-DF2 single point of a molecule in our DFT code, with a search for lower electronic states (34 atoms): 53 s on 16 vCPUs (AMD EPYC).", "RPBE single point of a molecule in our DFT code, with a search for lower electronic states (34 atoms): 32 s on 16 vCPUs (Intel Xeon).", "HSE06-D3(BJ) single point of a molecule in our DFT code, with a search for lower electronic states (34 atoms): 14 s on one H100.", "ωB97M-V single point of a molecule in our DFT code, with a search for lower electronic states (34 atoms): 32 s on one H100.", "r²SCAN+rVV10 single point of the bulk crystal in our DFT code, with a search for lower electronic states (8 atoms): 5 s on 16 vCPUs (AMD EPYC).", "rev-vdW-DF2 single point of the bulk crystal in our DFT code, with a search for lower electronic states (8 atoms): 5 s on 16 vCPUs (AMD EPYC).", "RPBE single point of the bulk crystal in our DFT code, with a search for lower electronic states (8 atoms): 4 s on 16 vCPUs (AMD EPYC).", "HSE06-D3(BJ) single point of the bulk crystal in our DFT code, with a search for lower electronic states (8 atoms): 56 s on 16 vCPUs (AMD EPYC).", "ωB97M-V single point of the bulk crystal in our DFT code, with a search for lower electronic states (8 atoms): 18 s on one H200."]}